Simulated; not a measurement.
{"formula": "CoTeO4", "space_group": "P2_1/c", "property": "band gap", "method": {"name": "HSE06, without phonons or spin–orbit coupling, but for the values that name the coupling", "program": "dft", "known_error": "In our tests on 44 magnetic insulators of 3d metals, HSE06 missed the measured gap, mostly an edge of absorption, by 0.7 eV on average, and was usually too wide."}, "notes": ["Whether the gap is direct is judged in the zone of the magnetic cell, which is twice as large as the crystal's primitive cell and folds its bands.", "That is with the moments along c, and is only an estimate, since a magnet's band edges may be other states in the two methods.", "The remaining notes are on the crystal's structure and ground state.", "r²SCAN+U can choose the wrong magnetic order, or give one to a crystal that really has none."], "values": {"band_gap_eV": 2.01, "gap_type": "direct", "least_direct_gap_eV": 2.01, "band_gap_with_spin_orbit_eV": 2.01, "sizes_of_the_largest_moments_within_atomic_spheres_μB": {"Co": 2.64}}, "measured": ["Measured: band gap 2.42 eV (dirutile-type monoclinic, optical absorption spectroscopy)."], "structure": {"cell": {"a": 5.584, "b": 4.679, "c": 5.568, "beta": 112.35}, "sites": [["Co", "2a", 0, 0, 0], ["Te", "2d", 0.5, 0, 0.5], ["O", "4e", 0.1768, 0.1795, 0.3658], ["O", "4e", 0.3547, 0.7219, 0.6756]], "relaxed_in": "r²SCAN+U (U = 2.3 eV on Co)", "starting_structure": "a calculated one from the Materials Project"}, "ground_state": {"method": "r²SCAN+U", "program": "dft", "energy_above_hull_meV_per_atom": 0, "band_gap_eV": 1.25, "band_gap_with_spin_orbit_eV": 1.25, "magnetic_order": "antiferromagnetic"}, "notes_on_the_results": {"notes": ["Spin–orbit coupling doesn't change the gap in r²SCAN+U on this structure, and so is taken not to change HSE06's."]}, "run_times": {"this_property": ["HSE06 single point with band energies (24 atoms, 24 k-points, bands at 5 k-points, spin-polarised): 78 s on 16 vCPUs (AMD EPYC)."]}}